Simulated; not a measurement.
{"material": "amorphous SiO₂/largely crystalline HfO₂ with an oxide layer of 75% Tc and 25% B", "family": "dipole layers between amorphous silica and largely crystalline hafnia", "design": {"dopant": "B", "codopant": "Tc", "share": 75}, "added_cations_1e14_per_cm2": {"B": 1.81, "Tc": 5.44}, "method": "Learned potentials made this structure. NEP89 quenched the two films, and PET-MAD relaxed them, and then, with every mass set to 25 u, melted the middle of the stack at 5000 K, held it at 3200 K for 4.5 ps, cooled it to 1400 K in 9 ps and then to 100 K, and relaxed it. r²SCAN at 500 eV (PAW, Γ point, dipole correction) then relaxed it for up to 12 steps, towards 0.12 eV/Å. Atoms tagged 0 stayed where the potentials put them, and those tagged 2 moved as one body. The undoped stacks' and crystalline oxides' values were calculated beforehand in the DFT code, with the same PAW files. A threshold shift is the vacuum step of a blank, which is the same stack with a layer of HfO₂, less this stack's. In trials with Tc alone, no chain of bonds joined the silica to the hafnia in 8 of 11 cells. The shift of such a cell is that of two separate faces with the oxide between them, and not of a bonded gate stack.", "check_against_measurements": "This method missed its check: for six elements, differences between mean shifts were 0.32 V off, where 0.25 was allowed and predicting no change gives 0.44. That supports a large change's direction, and not its size. The other quantities are unchecked. No measured shift was compared for B. No measured shift was compared for Tc.", "limits": "There is no silicon channel, gate metal or fixed charge, and the layer was put at the interface by hand. The potentials have no explicit long-range electrostatics. PET-MAD's energies favour large dipoles more than r²SCAN's do, so it probably exaggerates differences between layers. The slab's free faces can set its gap. The melt's height is fixed by an assumed volume for each oxide, which the added thickness mostly repeats.", "note": "This is one small glass. Its step scatters from glass to glass by 0.6 to 1.2 V, depending on the layer, so only the mean of many is a prediction. A state's shares are as the DFT code divides it among the atoms, and another division would give other shares.", "zero_of_the_shifts": "The blank only adds HfO₂ to HfO₂, which should shift nothing, yet its vacuum step lies 0.26 ± 0.05 V from that of the stack with no layer, for an unknown cause. So the zero of these shifts is unsure by about that much, and those from the blank were mostly more negative than the measured ones.", "r2SCAN": {"vacuum_step_hafnia_less_silica_eV": -1.332, "slab_gap_eV": 1.281, "highest_filled_state_shares": {"Si": 0.0, "O": 0.95, "Hf": 0.05, "Tc": 0.0, "B": 0.0}, "lowest_empty_state_shares": {"Si": 0.0, "O": 0.48, "Hf": 0.03, "Tc": 0.49, "B": 0.0}, "threshold_shift_V": -0.81, "largest_force_left_eV_per_angstrom": 0.258, "dopants": {"B": {"effective_coordination_number": 2.47, "oxygen_bond_angstrom": 1.31, "share_of_its_oxygens_on_Si": 0.6, "share_of_its_oxygens_on_Hf": 0.0}, "Tc": {"effective_coordination_number": 3.93, "oxygen_bond_angstrom": 1.728, "share_of_its_oxygens_on_Si": 0.12, "share_of_its_oxygens_on_Hf": 0.36}}, "Si_O_Si_bridges": 42, "oxygens_on_one_Si": 12, "O_O_bonds": 0}, "structure_from_the_learned_potentials": {"cell_angstrom": [10.5, 10.5, 32.0], "elements": "Si Si O O O Si O Si Si O O Si O O Si O O O O O O Si O O Si Si Si Si O O O Si O O O O Si O Si O O O O O Si O O O Si O O Si O Si O O Si O O O Si O Si O O O O O Si O Si O Hf O Hf O O O O O O O O O Hf Hf Hf Hf O O O O O O O Hf Hf Hf O O O O O Hf Hf O O O O Hf O Hf O O O Hf O Hf Hf O Hf O O Hf O O O O Hf Hf Hf O Hf O O O O O Hf O Hf O O O Tc O Tc O O O O O O O O O O O O Tc O O O Tc O O O O Tc B Tc B O O O O", "tags": "11010011101110000100101101000010011000100000001101111100010111110011101111111111112121212122211211222122222122221212212212121221212111212111122211111111111111111111111111111111", "positions_angstrom": [[7.719, 1.859, 15.086], [5.608, 7.441, 9.724], [6.332, 1.3, 5.45], [1.176, 3.191, 14.433], [5.314, 8.679, 8.657], [4.929, 1.329, 6.304], [5.01, 1.71, 12.026], [7.084, 3.464, 10.458], [1.186, 1.967, 17.753], [9.841, 3.925, 7.177], [8.148, 3.686, 11.672], [8.935, 7.15, 12.805], [0.417, 3.756, 11.609], [1.359, 10.039, 5.696], [8.41, 9.022, 7.644], [3.289, 8.158, 5.877], [5.456, 6.79, 6.673], [2.2, 10.262, 14.646], [3.045, 9.826, 7.889], [9.927, 9.384, 7.215], [4.348, 6.556, 10.25], [8.284, 3.799, 7.638], [2.934, 2.977, 10.689], [2.092, 0.261, 11.811], [10.483, 0.13, 6.342], [9.525, 4.441, 12.096], [7.74, 1.018, 6.224], [6.879, 6.454, 7.368], [4.402, 2.863, 6.384], [0.426, 1.409, 7.212], [1.91, 8.169, 12.674], [3.821, 6.833, 6.656], [3.861, 0.31, 5.613], [1.318, 6.317, 14.908], [3.572, 3.625, 13.023], [8.003, 7.577, 7.039], [0.567, 2.962, 7.603], [3.082, 6.84, 8.134], [1.475, 3.684, 10.374], [7.867, 2.301, 7.211], [8.279, 9.181, 9.236], [9.19, 0.723, 5.47], [6.716, 6.516, 8.987], [3.444, 5.372, 6.029], [4.472, 10.071, 8.663], [1.948, 3.514, 7.029], [6.672, 1.958, 10.026], [4.613, 0.091, 10.174], [2.856, 9.693, 6.259], [9.575, 6.017, 11.781], [5.557, 3.996, 10.997], [3.307, 5.752, 9.295], [6.403, 8.044, 10.956], [5.844, 0.868, 10.914], [8.104, 3.951, 9.23], [0.556, 2.949, 9.221], [3.469, 4.04, 6.979], [9.497, 4.337, 13.753], [7.447, 10.14, 7.006], [6.288, 7.041, 18.388], [2.798, 3.309, 14.409], [4.3, 9.459, 12.802], [10.099, 3.187, 14.792], [9.294, 1.797, 14.519], [3.98, 4.497, 8.484], [5.157, 0.792, 7.837], [1.946, 5.219, 9.984], [7.062, 10.414, 11.363], [4.281, 3.118, 11.647], [7.414, 4.981, 6.943], [7.688, 9.031, 10.787], [8.746, 8.452, 11.838], [7.867, 6.755, 22.404], [2.635, 4.943, 19.561], [0.737, 1.637, 22.377], [4.191, 5.622, 17.37], [9.485, 5.349, 22.731], [2.822, 10.452, 22.279], [0.67, 6.592, 17.425], [7.498, 7.942, 20.843], [5.879, 2.674, 22.862], [5.06, 2.11, 17.962], [2.425, 9.561, 26.542], [4.302, 2.385, 20.783], [2.423, 2.877, 25.016], [0.874, 5.117, 18.668], [5.923, 8.126, 25.022], [5.801, 8.858, 21.005], [4.173, 6.722, 24.536], [4.011, 7.957, 20.937], [9.425, 9.557, 26.546], [7.673, 9.244, 24.729], [2.423, 1.5, 26.488], [7.495, 4.987, 21.389], [0.987, 7.916, 20.797], [4.175, 0.211, 26.113], [3.963, 6.628, 22.448], [2.829, 3.906, 21.155], [2.424, 6.751, 26.491], [0.674, 9.244, 24.726], [0.676, 6.723, 24.535], [9.892, 7.677, 13.98], [0.673, 3.994, 24.723], [5.924, 2.877, 25.016], [7.675, 0.21, 26.114], [2.421, 4.309, 26.543], [7.672, 6.724, 24.535], [4.662, 4.913, 21.699], [4.172, 1.473, 24.532], [7.674, 5.46, 26.115], [0.676, 1.472, 24.53], [9.424, 2.876, 25.016], [9.56, 2.617, 22.694], [5.925, 4.305, 26.545], [10.195, 1.656, 18.274], [4.173, 5.461, 26.117], [7.675, 1.472, 24.532], [7.814, 5.093, 15.095], [0.674, 5.46, 26.114], [9.424, 6.747, 26.489], [0.565, 6.584, 22.396], [4.174, 3.995, 24.728], [2.3, 7.964, 22.863], [9.424, 8.126, 25.02], [7.732, 2.736, 19.988], [4.177, 9.247, 24.725], [9.424, 1.496, 26.485], [2.529, 2.542, 22.879], [2.425, 8.127, 25.019], [8.565, 2.793, 18.067], [0.675, 0.211, 26.112], [5.88, 7.556, 22.8], [4.427, 1.258, 22.507], [9.533, 4.295, 18.985], [5.923, 9.555, 26.55], [3.562, 7.571, 15.664], [9.424, 4.307, 26.543], [2.281, 5.389, 22.464], [6.154, 3.537, 21.075], [7.144, 4.544, 17.188], [9.42, 4.057, 21.116], [5.925, 1.495, 26.483], [7.674, 3.995, 24.726], [5.921, 6.746, 26.491], [4.192, 6.171, 15.036], [6.928, 0.597, 14.368], [4.146, 0.814, 18.481], [5.881, 5.963, 15.546], [0.215, 5.593, 20.626], [5.17, 10.359, 19.56], [7.657, 1.651, 16.681], [9.432, 3.773, 16.152], [9.48, 7.896, 22.889], [3.283, 4.589, 15.31], [7.713, 6.35, 13.529], [0.539, 10.392, 21.326], [3.95, 10.362, 17.128], [3.244, 1.871, 15.016], [8.966, 6.499, 16.048], [5.793, 5.506, 17.926], [2.465, 1.522, 18.772], [5.569, 4.551, 19.329], [0.431, 8.794, 16.08], [2.637, 9.653, 12.952], [2.588, 9.696, 19.609], [1.384, 3.532, 17.532], [0.896, 3.003, 20.906], [6.088, 8.849, 15.145], [1.984, 9.306, 21.118], [2.317, 0.904, 15.39], [0.107, 7.194, 15.726], [6.492, 9.937, 14.766], [7.077, 3.268, 14.628], [1.458, 1.063, 16.422], [4.259, 6.366, 13.392], [5.727, 10.338, 22.239]]}, "structure_after_r2SCAN": {"cell_angstrom": [10.5, 10.5, 32.0], "elements": "Si Si O O O Si O Si Si O O Si O O Si O O O O O O Si O O Si Si Si Si O O O Si O O O O Si O Si O O O O O Si O O O Si O O Si O Si O O Si O O O Si O Si O O O O O Si O Si O Hf O Hf O O O O O O O O O Hf Hf Hf Hf O O O O O O O Hf Hf Hf O O O O O Hf Hf O O O O Hf O Hf O O O Hf O Hf Hf O Hf O O Hf O O O O Hf Hf Hf O Hf O O O O O Hf O Hf O O O Tc O Tc O O O O O O O O O O O O Tc O O O Tc O O O O Tc B Tc B O O O O", "tags": "11010011101110000100101101000010011000100000001101111100010111110011101111111111112121212122211211222122222122221212212212121221212111212111122211111111111111111111111111111111", "positions_angstrom": [[8.262, 2.016, 15.45], [5.621, 7.445, 9.731], [6.332, 1.3, 5.45], [1.611, 3.454, 14.514], [5.314, 8.679, 8.657], [4.929, 1.329, 6.304], [5.097, 1.783, 12.009], [7.184, 3.454, 10.487], [1.907, 2.552, 17.989], [9.841, 3.925, 7.177], [8.264, 3.693, 11.704], [9.186, 7.17, 12.745], [0.525, 3.689, 11.626], [1.359, 10.039, 5.696], [8.41, 9.022, 7.644], [3.289, 8.158, 5.877], [5.456, 6.79, 6.673], [3.07, 10.515, 15.196], [3.045, 9.826, 7.889], [9.927, 9.384, 7.215], [4.357, 6.556, 10.253], [8.284, 3.799, 7.638], [3.018, 3.005, 10.681], [2.472, 0.73, 12.505], [10.483, 0.13, 6.342], [9.664, 4.428, 12.103], [7.74, 1.018, 6.224], [6.879, 6.454, 7.368], [4.402, 2.863, 6.384], [0.426, 1.409, 7.212], [2.358, 8.571, 13.127], [3.821, 6.833, 6.656], [3.861, 0.31, 5.613], [1.732, 6.53, 14.867], [3.818, 3.867, 12.947], [8.003, 7.577, 7.039], [0.567, 2.962, 7.603], [3.082, 6.84, 8.134], [1.531, 3.664, 10.356], [7.867, 2.301, 7.211], [8.279, 9.181, 9.236], [9.19, 0.723, 5.47], [6.716, 6.516, 8.987], [3.444, 5.372, 6.029], [4.472, 10.071, 8.663], [1.948, 3.514, 7.029], [6.778, 1.942, 10.066], [4.652, 0.108, 10.179], [2.856, 9.693, 6.259], [9.727, 5.988, 11.717], [5.675, 4.038, 10.938], [3.318, 5.758, 9.291], [6.425, 8.04, 10.964], [5.902, 0.867, 10.928], [8.104, 3.951, 9.23], [0.556, 2.949, 9.221], [3.469, 4.04, 6.979], [9.795, 4.382, 13.767], [7.447, 10.14, 7.006], [6.789, 7.587, 18.039], [3.214, 3.608, 14.411], [4.776, 9.774, 12.982], [10.549, 3.393, 14.88], [9.803, 1.954, 14.803], [3.98, 4.497, 8.484], [5.157, 0.792, 7.837], [1.956, 5.21, 9.97], [7.107, 10.398, 11.395], [4.395, 3.189, 11.587], [7.414, 4.981, 6.943], [7.718, 9.018, 10.793], [8.83, 8.431, 11.781], [8.663, 7.387, 22.56], [3.296, 5.55, 19.694], [1.484, 2.272, 22.546], [4.765, 5.796, 17.474], [10.289, 5.965, 22.89], [3.86, 10.93, 22.343], [1.145, 7.056, 17.353], [8.258, 8.551, 20.984], [6.677, 3.333, 23.021], [5.843, 2.862, 18.277], [3.228, 10.173, 26.7], [5.088, 3.008, 20.922], [3.226, 3.489, 25.174], [1.53, 5.738, 18.751], [6.725, 8.738, 25.18], [6.61, 9.528, 21.234], [4.976, 7.334, 24.694], [4.81, 8.616, 21.114], [10.228, 10.169, 26.704], [8.476, 9.856, 24.887], [3.225, 2.112, 26.646], [8.264, 5.614, 21.595], [1.953, 8.456, 20.874], [4.978, 0.823, 26.271], [4.746, 7.256, 22.612], [3.576, 4.54, 21.282], [3.226, 7.363, 26.649], [1.476, 9.856, 24.884], [1.479, 7.335, 24.693], [10.262, 7.7, 13.804], [1.476, 4.606, 24.881], [6.726, 3.489, 25.174], [8.477, 0.822, 26.272], [3.224, 4.921, 26.701], [8.475, 7.336, 24.693], [5.4, 5.543, 21.85], [4.975, 2.085, 24.69], [8.477, 6.072, 26.273], [1.479, 2.084, 24.688], [10.227, 3.488, 25.174], [10.325, 3.239, 22.869], [6.728, 4.917, 26.703], [10.931, 2.218, 18.536], [4.976, 6.073, 26.275], [8.478, 2.084, 24.69], [8.281, 5.248, 15.188], [1.477, 6.072, 26.272], [10.227, 7.359, 26.647], [1.344, 7.207, 22.522], [4.977, 4.607, 24.886], [3.087, 8.583, 23.02], [10.227, 8.738, 25.178], [8.456, 3.348, 20.175], [4.98, 9.859, 24.883], [10.226, 2.108, 26.643], [3.311, 3.098, 23.009], [3.228, 8.739, 25.177], [9.264, 3.293, 18.25], [1.477, 0.823, 26.27], [6.671, 8.195, 22.967], [5.264, 1.904, 22.674], [10.254, 4.847, 19.112], [6.726, 10.167, 26.708], [4.02, 7.784, 15.758], [10.227, 4.919, 26.701], [3.045, 6.017, 22.59], [6.915, 4.196, 21.232], [7.753, 4.905, 17.344], [10.17, 4.682, 21.265], [6.728, 2.107, 26.641], [8.477, 4.607, 24.884], [6.724, 7.358, 26.649], [4.718, 6.452, 15.052], [7.48, 0.71, 14.829], [4.936, 1.548, 18.766], [6.374, 6.132, 15.634], [0.888, 6.254, 20.728], [5.967, 11.045, 19.794], [8.329, 1.953, 17.058], [9.992, 4.089, 16.236], [10.289, 8.524, 23.016], [3.769, 4.912, 15.256], [8.019, 6.397, 13.578], [1.457, 10.966, 21.55], [4.757, 11.151, 17.372], [3.797, 2.262, 15.087], [9.4, 6.758, 16.02], [6.39, 5.962, 17.944], [3.217, 2.197, 19.022], [6.38, 5.349, 19.549], [0.762, 9.103, 15.739], [3.169, 10.003, 13.422], [3.412, 10.317, 19.72], [2.051, 4.108, 17.676], [1.637, 3.632, 21.088], [6.557, 8.892, 15.168], [2.873, 9.885, 21.252], [3.038, 1.292, 15.707], [0.515, 7.452, 15.605], [7.016, 10.014, 15.01], [7.55, 3.374, 14.946], [2.203, 1.558, 16.735], [4.815, 6.722, 13.426], [6.61, 11.011, 22.463]]}, "run_times": ["melt and quench of 2 cells with the learned potential PET-MAD, 64 runs (176 atoms): 3,810 to 7,221 s each on 4 vCPUs (AMD EPYC).", "r²SCAN relaxation, 127 runs (176 atoms): 197 to 989 s each on 16 vCPUs (AMD EPYC, Intel Xeon).", "HSE06 single point, 3 runs (176 atoms): 1,290 to 1,454 s each on 16 vCPUs (AMD EPYC, Intel Xeon)."]}